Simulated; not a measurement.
{"formula": "C22H28N2NiO10", "space_group": "P-1", "property": "electric field gradients and quadrupole couplings", "method": {"name": "r²SCAN+rVV10", "program": "our DFT code", "known_error": "In our tests on 74 crystals, none a known magnet or with a U, 83 quadrupole couplings lay typically 10% from the measured ones, but small ones can be far off, and in four salts with nearly degenerate d orbitals Fe's Mössbauer splittings were mostly 1.6 to 3 times too large."}, "notes": ["The gradients are for atoms at rest. Vzz is the tensor's principal value of largest size. A coupling is the size of eQVzz/h, for the isotope's tabulated quadrupole moment Q (Stone, IAEA, INDC(NDS)-0833, 2021). A site's number counts its element's sites in the structure's order.", "The gradient at Ni is less sure than the known error says. In our repeats of gradients over 0.3 × 10²¹ V/m² that passed our other checks, our DFT code's and VASP's sizes differed by over a quarter at 17 of 48 sites of Ni and 12 of 44 of Ir, against 4% of all others.", "The gradients are those of the magnetic state, whose order, uneven filling of the orbitals or slight distortion can give a site a gradient or an asymmetry that the structure's symmetry forbids. Where it makes a site's atoms differ, the largest is given. An NQR line leaves out the hyperfine field of that order, which would split it.", "Our tests had no ²H, and no ¹⁴N in a molecule. Where water or a CH₃, NH₃ or NH₄ group turns, a measured coupling is an average, and can be far smaller.", "The remaining notes are on the crystal's structure and ground state.", "Without a U, the gap in r²SCAN+rVV10 of a compound with moments on an open d shell can be several times too narrow.", "r²SCAN+rVV10 can choose the wrong magnetic order, or give one to a crystal that really has none."], "caution": "Some of these results are doubtful; see the notes after them.", "values": {"sites": {"N": {"Vzz_1e21_V_per_m2": -6.87, "asymmetry": 0.13, "Vzz_axis": "at 57° to its shortest bond (to C)", "isotope": "14N", "quadrupole_coupling_size_MHz": 3.4, "highest_NQR_line_MHz": 2.66}, "H1": {"Vzz_1e21_V_per_m2": 3.88, "asymmetry": 0.1, "isotope": "2H", "quadrupole_coupling_size_MHz": 0.268, "highest_NQR_line_MHz": 0.208}, "H2": {"Vzz_1e21_V_per_m2": 2.86, "asymmetry": 0.06, "isotope": "2H", "quadrupole_coupling_size_MHz": 0.197, "highest_NQR_line_MHz": 0.151}, "H3": {"Vzz_1e21_V_per_m2": 2.79, "asymmetry": 0.06, "isotope": "2H", "quadrupole_coupling_size_MHz": 0.193, "highest_NQR_line_MHz": 0.148}, "H4": {"Vzz_1e21_V_per_m2": 2.71, "asymmetry": 0.06, "isotope": "2H", "quadrupole_coupling_size_MHz": 0.187, "highest_NQR_line_MHz": 0.143}, "H5": {"Vzz_1e21_V_per_m2": 3.2, "asymmetry": 0.14, "isotope": "2H", "quadrupole_coupling_size_MHz": 0.221, "highest_NQR_line_MHz": 0.174}, "H6": {"Vzz_1e21_V_per_m2": 2.89, "asymmetry": 0.11, "isotope": "2H", "quadrupole_coupling_size_MHz": 0.2, "highest_NQR_line_MHz": 0.155}, "H7": {"Vzz_1e21_V_per_m2": 2.91, "asymmetry": 0.06, "isotope": "2H", "quadrupole_coupling_size_MHz": 0.201, "highest_NQR_line_MHz": 0.154}, "H8": {"Vzz_1e21_V_per_m2": 2.8, "asymmetry": 0.05, "isotope": "2H", "quadrupole_coupling_size_MHz": 0.194, "highest_NQR_line_MHz": 0.148}, "H9": {"Vzz_1e21_V_per_m2": 2.84, "asymmetry": 0.2, "isotope": "2H", "quadrupole_coupling_size_MHz": 0.196, "highest_NQR_line_MHz": 0.157}, "H10": {"Vzz_1e21_V_per_m2": 3.31, "asymmetry": 0.11, "isotope": "2H", "quadrupole_coupling_size_MHz": 0.229, "highest_NQR_line_MHz": 0.178}, "H11": {"Vzz_1e21_V_per_m2": 2.64, "asymmetry": 0.1, "isotope": "2H", "quadrupole_coupling_size_MHz": 0.182, "highest_NQR_line_MHz": 0.141}, "H12": {"Vzz_1e21_V_per_m2": 2.91, "asymmetry": 0.06, "isotope": "2H", "quadrupole_coupling_size_MHz": 0.201, "highest_NQR_line_MHz": 0.154}, "H13": {"Vzz_1e21_V_per_m2": 2.69, "asymmetry": 0.1, "isotope": "2H", "quadrupole_coupling_size_MHz": 0.186, "highest_NQR_line_MHz": 0.144}, "H14": {"Vzz_1e21_V_per_m2": 2.73, "asymmetry": 0.08, "isotope": "2H", "quadrupole_coupling_size_MHz": 0.189, "highest_NQR_line_MHz": 0.146}, "Ni": {"Vzz_1e21_V_per_m2": -2.89, "asymmetry": 0.17, "isotope": "61Ni", "quadrupole_coupling_size_MHz": 11.3, "highest_NQR_line_MHz": 5.69}, "C1": {"Vzz_1e21_V_per_m2": -2.51, "asymmetry": 0.84}, "C2": {"Vzz_1e21_V_per_m2": 2.78, "asymmetry": 0.34}, "C3": {"Vzz_1e21_V_per_m2": 3.43, "asymmetry": 0.12}, "C4": {"Vzz_1e21_V_per_m2": 3.27, "asymmetry": 0.34}, "C5": {"Vzz_1e21_V_per_m2": 2.92, "asymmetry": 0.15}, "C6": {"Vzz_1e21_V_per_m2": 3.16, "asymmetry": 0.2}, "C7": {"Vzz_1e21_V_per_m2": 2.55, "asymmetry": 0.6}, "C8": {"Vzz_1e21_V_per_m2": 3.81, "asymmetry": 0.16}, "C9": {"Vzz_1e21_V_per_m2": 3.56, "asymmetry": 0.3}, "C10": {"Vzz_1e21_V_per_m2": 2.95, "asymmetry": 0.23}, "C11": {"Vzz_1e21_V_per_m2": 4.06, "asymmetry": 0.11}, "O1": {"Vzz_1e21_V_per_m2": -13.3, "asymmetry": 0.85, "isotope": "17O", "quadrupole_coupling_size_MHz": 8.24, "highest_NQR_line_MHz": 2.23}, "O2": {"Vzz_1e21_V_per_m2": -10.8, "asymmetry": 0.79, "isotope": "17O", "quadrupole_coupling_size_MHz": 6.72, "highest_NQR_line_MHz": 1.84}, "O3": {"Vzz_1e21_V_per_m2": -10.9, "asymmetry": 0.88, "isotope": "17O", "quadrupole_coupling_size_MHz": 6.76, "highest_NQR_line_MHz": 1.82}, "O4": {"Vzz_1e21_V_per_m2": 15.6, "asymmetry": 0.97, "isotope": "17O", "quadrupole_coupling_size_MHz": 9.63, "highest_NQR_line_MHz": 2.56}, "O5": {"Vzz_1e21_V_per_m2": -12.0, "asymmetry": 0.66, "isotope": "17O", "quadrupole_coupling_size_MHz": 7.44, "highest_NQR_line_MHz": 2.08}}}, "structure": {"cell": {"a": 7.044, "b": 8.67, "c": 10.092, "alpha": 79.69, "beta": 74.41, "gamma": 69.59}, "sites": [["N", "2i", 0.0938, 0.2189, 0.937], ["H", "2i", 0.0329, 0.9012, 0.3832], ["H", "2i", 0.1396, 0.7072, 0.6895], ["H", "2i", 0.1351, 0.2777, 0.427], ["H", "2i", 0.2008, 0.7298, 0.1948], ["H", "2i", 0.1776, -0.0056, 0.5276], ["H", "2i", 0.1862, 0.9457, 0.7539], ["H", "2i", 0.3056, 0.4961, 0.3663], ["H", "2i", 0.3607, 0.5605, 0.8541], ["H", "2i", 0.364, 0.9286, 0.3124], ["H", "2i", 0.3614, 0.898, 0.8372], ["H", "2i", 0.3697, 0.2089, 0.6], ["H", "2i", 0.4625, 0.3157, 0.0267], ["H", "2i", 0.4609, 0.7639, 0.5614], ["H", "2i", 0.5175, 0.6297, 0.4316], ["Ni", "1a", 0, 0, 0], ["C", "2i", 0.0343, 0.351, 0.8439], ["C", "2i", 0.0663, 0.6114, 0.7124], ["C", "2i", 0.0877, 0.3797, 0.3507], ["C", "2i", 0.1266, 0.6349, 0.2206], ["C", "2i", 0.1311, 0.4775, 0.8105], ["C", "2i", 0.1843, 0.5036, 0.316], ["C", "2i", 0.2413, 0.2122, 0.9986], ["C", "2i", 0.2887, 0.4638, 0.8773], ["C", "2i", 0.2927, 0.0671, 0.1036], ["C", "2i", 0.3437, 0.3312, 0.9718], ["C", "2i", 0.4905, 0.757, 0.4501], ["O", "2i", 0.116, 0.0549, 0.6106], ["O", "2i", 0.204, 0.9601, 0.1159], ["O", "2i", 0.2289, 0.8826, 0.8392], ["O", "2i", 0.3147, 0.8668, 0.4001], ["O", "2i", 0.4174, 0.0577, 0.1756]], "relaxed_in": "r²SCAN+rVV10", "starting_structure": "a measured one from the Crystallography Open Database"}, "ground_state": {"method": "r²SCAN+rVV10", "program": "our DFT code", "energy_above_hull_meV_per_atom": 139, "magnetic_order": "ferromagnetic", "kind_of_order_is_decided_in_this_method": false}, "notes_on_the_results": {"notes": ["By Löwdin's projections, N's p orbital along the axis of Vzz holds 1.56 electrons, and the two across it 1.18 each on average. These counts move charge from anions to cations, so they compare only between sites with like neighbours, and to about 0.03 electron. In our tests such counts followed large changes of a gradient, but not always those of about 10%.", "Where the asymmetry is near 1, Vzz's sign and axis say little.", "The remaining notes are on the crystal's structure and ground state.", "Its volume ends 10% smaller and its cell's c ends 6% shorter than in the measured structure from which it began. The calculation leaves out thermal and zero-point expansion.", "The magnetic order is undecided, since the lowest states are too close to rank with confidence. The spins lie 7.0 Å or more apart and hardly couple, so they would be paramagnetic at all but the lowest temperatures.", "The gap depends on the order: in r²SCAN+rVV10 and on the same k-points, another state, with opposed spins and no net moment, has a gap that is 0.06 eV wider."]}, "run_times": {"this_property": ["Our DFT code, r²SCAN+rVV10 single point with electric field gradients (63 atoms, 80 k-points, spin-polarised): 1.7 min on 16 vCPUs (Intel Xeon).", "Our DFT code, r²SCAN+rVV10 single point (63 atoms, 80 k-points, spin-polarised): 79 s on 16 vCPUs (AMD EPYC).", "Together these used 48 vCPU-minutes."]}}